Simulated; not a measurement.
{"formula": "PtP2O6F2", "space_group": "P-3", "property": "band gap under pressure", "method": {"name": "r²SCAN+rVV10, from cells of slightly less and more volume with the shape and atoms relaxed, at 0 K", "program": "dft", "known_error": "In our tests of r²SCAN on nine mostly stiff crystals without moments, the gap's dE/d ln V was on average 1.0 eV from the measured one and its dE/dP 7 meV per GPa, though a soft crystal's error per GPa can be many times that."}, "notes": ["Its molecules, chains or layers are only weakly bound to one another, so the modulus, and any slope per GPa, is rough.", "The slopes leave out spin–orbit coupling, which can change them.", "The remaining notes are on the crystal's structure and ground state.", "In our tests on compounds of Rh, Ir, Pd, Pt or Au with oxygen or a halogen, the gap in r²SCAN+rVV10 was typically 30 to 50% narrower than HSE06's, which may itself be too wide."], "caution": "Some of these results are doubtful; see the notes after them.", "values": {"gap_slope_with_pressure_meV_per_GPa": 19.9, "gap_slope_with_log_volume_eV": -0.62, "least_direct_gap_slope_with_log_volume_eV": -0.67, "hydrostatic_bulk_modulus_GPa": 31.0}, "structure": {"cell": {"a": 4.797, "c": 6.79}, "sites": [["Pt", "1a", 0, 0, 0], ["P", "2d", "1/3", "2/3", 0.2314], ["O", "6g", 0.0373, 0.3489, 0.1751], ["F", "2d", "1/3", "2/3", 0.4581]], "relaxed_in": "r²SCAN+rVV10", "starting_structure": "a calculated one from the Alexandria database"}, "ground_state": {"method": "r²SCAN+rVV10", "program": "dft", "energy_above_hull_meV_per_atom": 0, "band_gap_eV": 2.96, "band_gap_with_spin_orbit_eV": 2.93, "magnetic_order": "none"}, "notes_on_the_results": {"notes": ["With 2% less and more volume (steps of 0.02 in ln V), and the shape and atoms relaxed, the pressure changes by +0.72 and −0.52 GPa, which is a bulk modulus of 31.0 GPa. Each 1% of volume changes a by 0.15% and c by 0.71%.", "The r²SCAN+rVV10 gap changes by +14 meV when squeezed and by −11 meV when stretched, so dE/d ln V is −0.62 eV and dE/dP is 19.9 meV per GPa.", "The least direct gap changes by +15 meV when squeezed and by −12 meV when stretched, so its dE/d ln V is −0.67 eV and its dE/dP is 21.7 meV per GPa.", "A slope of under 1 eV in the volume is within the method's error, so even its sign is unsure."]}, "run_times": {"this_property": ["r²SCAN+rVV10 relaxation in a fixed cell, 7 runs (11 atoms, 294 k-points): from 7 s (1 step) to 11 s (4 steps) on 16 vCPUs (AMD EPYC), summing to 70 s.", "r²SCAN+rVV10 single point with band energies, 3 runs (11 atoms, 81 k-points, bands at 35 k-points): 9 s each on 4 vCPUs (AMD EPYC), summing to 27 s.", "Together these used 20 vCPU-minutes."]}}